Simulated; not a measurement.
{"title": "Diffusion of Ag through TiSi, by Ti vacancies", "series": ["Ag in silicides, on a metal's site", "Guests in TiSi, on the Ti site"], "method": "Plane-wave PAW DFT in our DFT code, in a neutral periodic cell of the ideal crystal, of fixed size, at 0 K, with no zero-point energy or spin–orbit coupling. The learned potential PET-MAD-S 1.6 proposed starting structures, and gives none of the values. r²SCAN relaxed them with quicker settings: a 2×2×2 k-mesh, a smearing of 0.2 eV, coarser grids, larger cores for a host's late metals, and plane waves that fade out around 390 eV. r²SCAN's energies are single points at those structures, on a 6×6×5 mesh (interpolated from a coarser one) with that cutoff at 450 eV and a search for lower electronic and magnetic states, and are extrapolated from a smearing of 0.1 eV to none. PBEsol, RPBE and optB86b-vdW gave single points on the coarse mesh, with spin only where r²SCAN has moments and with those structures stretched to each one's own lattice, and take r²SCAN's correction for the mesh.", "search": "The potential found 17 forms and tried 81 paths between them. r²SCAN then made 15 relaxations, screened the saddles that could matter by single points, and made 14 climbing-image elastic bands, from bent starts. No saddle's vibrations were calculated. The search allows one vacancy, within 5.8 Å of the guest, and at most one host atom on a wrong site, so it leaves out clusters of vacancies. This is diffusion through the perfect lattice, while in a real film grain boundaries are often much faster.", "definitions": "The migration barrier is the highest saddle of the lowest path found on which the guest can travel without end, over the defect's lowest form. The pair has to travel as a whole, so the vacancy must also get round the guest, or leave it and come back. A binding energy is positive where the two attract. The activation energies are the highest saddle over the lone guest on its site, with and without the cost of making the vacancy, and hold at low temperature while few guests are paired. But where a vacancy costs less than the binding energy, most guests on these sites are paired in equilibrium, so the one with equilibrium vacancies counts from the pair, and equals the migration barrier. Clusters aren't allowed for. A guest that prefers another sort of site has to pay that difference too. A removed host atom goes to a reservoir at either of two limits. Each is where the host meets that pure element (hexagonal close-packed Ti; diamond-cubic Si) or, if that comes first, where the other element's vacancies cost nothing. Each method has its own limits, which are named as in r²SCAN. These are outer bounds, which ignore antisites, the host's other compounds and any that the guest would form. A relaxation volume is by how much the defect would swell the crystal at a fixed shape (which the bulk modulus also assumes), and directions are on the conventional cell's three axes.", "known_errors": "Against measurements, the main method's activation energies with equilibrium vacancies, taken at a pure element's chemical potential or midway between the two and not at these records' narrower limits, were 51% off on average (2.25 eV, and at worst 101% too high, for Mo in MoSi₂) for 10 cases in TiC, ZrC, NbC, NiAl, MoSi₂, TiSi₂, CoSi₂ and TiN, and 9 were too high. That misses our mark for the values. The other functionals erred alike. The cell's size and the search's limits explain a part. The rest, which wasn't tested, is probably that real samples are off stoichiometry, and diffuse by clusters of defects or along boundaries. So diffusion in a real film may be many decades faster. The barrier wasn't checked apart from the other terms. In tests, a final mesh 1.6 times as dense moved 9 barriers by 0.01 eV on average (0.4% of their size, and 0.03 eV at most), and 21 vacancies' formation energies by 0.03 eV on average (1.4% of their size, and 0.13 eV at most). Cells of twice the size moved 14 barriers by 0.09 eV on average (3.0% of their size, and 0.39 eV at most), and 12 vacancies' formation energies by 0.07 eV on average (2.3% of their size, and 0.29 eV at most). VASP in our DFT code's place moved 7 barriers by 0.01 eV on average (0.3% of their size, and 0.02 eV at most), and 4 vacancies' formation energies by 0.01 eV on average (0.3% of their size, and 0.02 eV at most). The search can miss a lower path or form. Of 53 routes that a test searched again, twice as hard and with other potentials, 4 ended with a saddle or a resting form over 0.1 eV lower, and 2 with one that much higher, by up to 23% of the barrier. Binding energies are less sure in proportion. The denser mesh moved 7 of them by 0.03 eV on average (9% of their size, and 0.06 eV at most), and the larger cells moved 10 by 0.04 eV (10%, and 0.14 eV at most).", "host": {"name": "TiSi", "structure": "FeB type", "space_group": "Pnma (62)", "r²SCAN lattice constants, Å": [6.507, 3.631, 4.99], "r²SCAN bulk modulus, GPa": 155, "supercell": "96 sites, at least 11.91 Å from their images", "formation energy, eV per atom": {"r²SCAN": -0.81, "PBEsol": -0.85, "RPBE": -0.74, "optB86b-vdW": -0.77}, "r²SCAN mean Bader charges, e": {"Ti": 1.26, "Si": -1.26}, "r²SCAN chemical potentials, in eV from the pure elements'": {"Ti-rich": {"Ti": 0.0, "Si": -1.61}, "Si-rich": {"Ti": -1.61, "Si": 0.0}}}, "values": {"migration barrier, eV": {"r²SCAN": 3.27, "PBEsol": 3.23, "RPBE": 3.03, "optB86b-vdW": 3.14}, "vacancy's formation energy, eV": {"against pure Ti": {"r²SCAN": 3.43, "PBEsol": 3.44, "RPBE": 3.09, "optB86b-vdW": 3.26}, "Ti-rich": {"r²SCAN": 3.43, "PBEsol": 3.44, "RPBE": 3.09, "optB86b-vdW": 3.26}, "Si-rich": {"r²SCAN": 1.82, "PBEsol": 1.74, "RPBE": 1.61, "optB86b-vdW": 1.71}}, "activation energy with equilibrium vacancies, eV": {"Ti-rich": {"r²SCAN": 6.29, "PBEsol": 6.33, "RPBE": 5.78, "optB86b-vdW": 6.05}, "Si-rich": {"r²SCAN": 4.68, "PBEsol": 4.63, "RPBE": 4.31, "optB86b-vdW": 4.51}}, "binding energy of the lowest pair, eV": {"r²SCAN": 0.41, "PBEsol": 0.34, "RPBE": 0.34, "optB86b-vdW": 0.34}, "activation energy at a fixed concentration of vacancies, eV": {"r²SCAN": 2.86, "PBEsol": 2.89, "RPBE": 2.69, "optB86b-vdW": 2.79}, "r²SCAN binding energy of a pair 4.99 Å apart, partly with the quicker settings, eV": 0.11, "the path's highest hop that moves the guest": {"in which": "the guest moves 3.56 Å", "its top over the lowest pair, eV": {"r²SCAN": 1.95, "PBEsol": 2.02, "RPBE": 1.79, "optB86b-vdW": 1.87}}, "directions": "That barrier is for travel along [0 1 0] or any equivalent. A vacancy that goes further than 5.8 Å from the guest wasn't tried, and might open more directions at that barrier.", "migration barrier in all three dimensions (an upper bound), eV": {"r²SCAN": 3.72, "PBEsol": 3.73, "RPBE": 3.45, "optB86b-vdW": 3.62}, "agreement": "r²SCAN, PBEsol, RPBE and optB86b-vdW put the migration barrier from 3.03 to 3.27 eV, a spread of 7% of r²SCAN's value."}, "rates": {"about": "Each is log₁₀ of a rate in s⁻¹, as ν exp(−E/kT) with that functional's energy. ν is 5.5 THz, the frequency in a sine-shaped well of the limiting hop's r²SCAN height, length and mass. That leaves out the entropy and the number of equivalent hops, which can add two or more decades, and an error of 0.1 eV is 0.75 decades at 400 °C.", "one pair's passages over the highest saddle": {"100 °C": {"r²SCAN": -31.4, "PBEsol": -30.9, "RPBE": -28.2, "optB86b-vdW": -29.7}, "400 °C": {"r²SCAN": -11.7, "PBEsol": -11.4, "RPBE": -9.9, "optB86b-vdW": -10.8}, "800 °C": {"r²SCAN": -2.6, "PBEsol": -2.4, "RPBE": -1.5, "optB86b-vdW": -2.0}}}, "the lowest form, in r²SCAN": {"form": "The guest is on a site of Ti, 0.24 Å from its centre. Empty site: Ti (3.0 Å from the guest).", "guest's nearest atoms' distances, Å": {"Si": [2.49, 2.54, 2.64, 2.65, 2.78, 2.84, 2.89], "Ti": [3.14, 3.15, 3.23]}, "guest's Bader charge, e": -0.16, "guest's Bader volume, Å³": 17.6, "guest's moment, μB": 0.0, "relaxation volume, Å³": 2.5, "atoms around the guest (x y z from it, Å)": "Si -0.81 -0.09 -2.35; Si -1.33 1.73 1.30; Si -1.27 -1.94 1.26; Si 2.02 1.70 0.20; Si 1.98 -1.93 0.21; Si -0.71 -0.11 2.74; Si 2.61 -0.12 -1.25; Ti -2.16 -1.95 -1.16; Ti 1.15 1.71 -2.38; Ti 1.11 -1.91 -2.36; Ti 1.10 1.70 2.62; Ti -3.14 -0.14 1.38; Ti 1.11 -1.94 2.62"}, "the highest saddle, in r²SCAN": {"on a hop in which": "an atom of Ti moves 3.27 Å", "that atom's nearest atoms' distances, Å": {"Si": [2.33, 2.34, 2.99, 3.02], "Ti": [2.98, 2.99], "Ag": [2.99]}, "guest's nearest atoms' distances, Å": {"Si": [2.54, 2.55, 2.64, 2.66, 2.74, 2.85, 2.86], "Ti": [2.99, 3.1, 3.2, 3.27, 3.29]}, "guest's Bader charge, e": -0.2, "guest's Bader volume, Å³": 17.1, "guest's moment, μB": 0.0, "relaxation volume, Å³": 8.5, "atoms around the guest (x y z from it, Å)": "Si -0.85 0.13 -2.39; Si -1.36 -1.81 1.19; Si 1.76 1.97 0.06; Si 1.96 -1.79 0.11; Si -1.44 1.79 1.50; Si -0.76 -0.04 2.75; Si 2.53 0.07 -1.33; Ti -1.05 2.74 -0.59; Ti -2.20 -1.79 -1.26; Ti 1.06 -1.74 -2.46; Ti 1.07 -1.79 2.52; Ti 1.01 1.83 2.54; Ti 1.08 1.89 -2.50; Ti -3.21 -0.02 1.29"}, "path": {"about": "Energies here are r²SCAN's with the quicker settings, over form A, which is the lowest with the final ones. These hops can be repeated without end, and each round advances the guest by 1.82 Å along [0 1 0] on average.", "forms": {"A": {"energy, eV": 0.0, "form": "The guest is on a site of Ti, 0.24 Å from its centre. Empty site: Ti (3.0 Å from the guest)."}, "B": {"energy, eV": 0.47, "form": "The guest is on a site of Ti, 0.13 Å from its centre. Empty site: Ti (3.6 Å from the guest)."}}, "hops": [{"from": "A", "to": "B", "in which": "an atom of Ti moves 3.27 Å", "top, eV": 3.25}, {"from": "B", "to": "B", "in which": "the guest moves 3.56 Å", "top, eV": 1.95}, {"from": "B", "to": "A", "in which": "an atom of Ti moves 3.27 Å", "top, eV": 3.25}, {"from": "A", "to": "A", "in which": "the guest moves 2.72 Å", "top, eV": 0.47}]}, "run_times": ["r²SCAN relaxation of the perfect supercell, in our DFT code (96 atoms): 67 s on 16 vCPUs (AMD EPYC).", "r²SCAN single points at the full cutoff, on the fine mesh with a search for lower electronic states, and on the coarse mesh, in our DFT code, 11 runs (95 to 96 atoms): 27 to 35 s each on one H100.", "single points in PBEsol, RPBE, optB86b-vdW, in our DFT code, 4 runs (95 to 96 atoms): 10 to 42 s each on one H100.", "relaxations of a reference crystal or molecule in each functional, in our DFT code, 8 runs (1 to 8 atoms): 6 to 63 s each on 8 vCPUs (AMD EPYC, Intel Xeon).", "a search for forms and paths with the learned potential PET-MAD-S 1.6, which only proposes structures (95 atoms): 919 s on 8 vCPUs (AMD EPYC).", "a stretch of the search for the lowest path, which is many r²SCAN relaxations and elastic bands, in our DFT code (95 atoms): 251 s on one H100.", "a search for single sites' forms with the learned potential PET-MAD-S 1.6, which only proposes structures, 2 runs (95 to 96 atoms): 53 to 288 s each on 4 vCPUs (Intel Xeon).", "r²SCAN relaxations of one site, in our DFT code, 2 runs (95 to 96 atoms): 77 to 105 s each on 8 vCPUs (AMD EPYC, Intel Xeon)."]}